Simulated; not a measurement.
{"formula": "VAsO4", "space_group": "P2_1/c", "property": "orbital make-up of the electronic states", "method": {"name": "r²SCAN, with Löwdin's projections of the states", "program": "our DFT code", "known_error": "In our tests on 61 crystals, our DFT code and VASP agreed within 0.05 eV on a centre and 1 point on a share nine times in ten, but another choice of orbitals often changes a share by 10 to 60% of itself, and typically moves a centre by 0.1 eV, or by 0.3 for an early metal's d and 0.7 for a metal's p."}, "notes": ["Our DFT code projects the states on free atoms' orbitals, made orthogonal by Löwdin's method, and our own script averages over energy, so counts and shares are approximate.", "A shell's centre is the mean energy of the middle 80% of its filled states, over all its element's atoms, and its marks are the means around their 10% and 90% points. Its count includes its share of the bonds, so a formally empty shell has one too.", "What a shell has below the lowest energy that is counted, as in the 2s bands of N, O and F, is left out, so its count can be short.", "Energies are from the valence-band top, and states are counted down to −12 eV, or −17 for As 4s. A shell may have gaps between its marks, so its centre is a mean and needn't be a level. Weight in a distant band can pull a mark far out, and the centre too.", "The shares of the highest filled and the lowest empty state are means over any states that are degenerate with them. Those within 0.3 eV can differ, since a flatter band nearby can outweigh that state.", "The rest of the states lies in shells that aren't named, such as most elements' outer s, or in no orbital, as between the atoms. Most metals' empty p shells aren't projected on, so their neighbours' counts and shares take in part of that weight.", "The remaining notes are on the crystal's structure and ground state.", "r²SCAN can choose the wrong magnetic order, or give one to a crystal that really has none."], "caution": "The crystal's structure or ground state is in some doubt; see the notes after the results.", "values": {"filled_shells": {"V 3d": {"electrons_per_atom": 3.1, "centre_eV": -2.48, "lower_mark_eV": -7.0, "upper_mark_eV": -0.2}, "As 4s": {"electrons_per_atom": 0.5, "centre_eV": -10.87, "lower_mark_eV": -11.2, "upper_mark_eV": -8.9}, "As 4p": {"electrons_per_atom": 1.2, "centre_eV": -7.17, "lower_mark_eV": -8.1, "upper_mark_eV": -4.5}, "O 2p": {"electrons_per_atom": 5.0, "centre_eV": -4.89, "lower_mark_eV": -8.2, "upper_mark_eV": -2.8}}, "shares_within_0.3_eV_of_the_valence_band_top_percent": {"V 3d": 75, "O 2p": 21, "As 4s": 1, "As 4p": 1, "the rest": 2}, "shares_within_0.3_eV_of_the_conduction_band_bottom_percent": {"V 3d": 81, "O 2p": 14, "As 4p": 1, "As 4s": 1, "the rest": 3}, "shares_of_the_highest_filled_state_percent": {"V 3d": 75, "O 2p": 20, "As 4s": 1, "the rest": 4}, "shares_of_the_lowest_empty_state_percent": {"V 3d": 80, "O 2p": 14, "As 4s": 2, "As 4p": 2, "the rest": 2}, "other_spins_edge_below_the_valence_band_top_eV": 2.3, "other_spins_edge_above_the_conduction_band_bottom_eV": 1.05, "top_and_bottom_have_opposite_spins": false}, "structure": {"cell": {"a": 6.412, "b": 5.961, "c": 7.916, "beta": 113.13}, "sites": [["V", "4e", 0.1331, 0.1082, 0.2118], ["As", "4e", 0.294, 0.6013, 0.1441], ["O", "4e", 0.1134, 0.6705, 0.5701], ["O", "4e", 0.1459, 0.0534, 0.7441], ["O", "4e", 0.2879, 0.4871, 0.9496], ["O", "4e", 0.449, 0.1691, 0.2068]], "relaxed_in": "r²SCAN", "starting_structure": "a calculated one from the Materials Project"}, "ground_state": {"method": "r²SCAN", "program": "our DFT code", "energy_above_hull_meV_per_atom": 164, "magnetic_order": "ferromagnetic"}, "notes_on_the_results": {"notes": ["The remaining notes are on the crystal's structure and ground state.", "Another structure of this formula, one built by analogy with a form of VPO₄, in space group Cmcm, lies 90 meV per atom below the crystal.", "Without a U, the gap in r²SCAN of a compound with moments on an open d shell can be several times too narrow."]}, "run_times": {"this_property": ["Our DFT code, r²SCAN single point with density of states (24 atoms, 100 k-points, 800-point k-mesh for the density of states, spin-polarised): 2.0 min on 16 vCPUs (AMD EPYC)."]}}